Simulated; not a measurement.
{"formula": "KIn2F7", "space_group": "Immm", "property": "relaxed structure and formation energy", "method": {"name": "r²SCAN", "program": "dft", "known_error": "On oxides and halides in our tests, it missed measured formation enthalpies by 0.07 eV per atom and volumes by 1% on average. Its competing phases and elements may have used any of our builds. Put on one zero, their energies agreed within 0.13 meV per atom in nine of ten, but about one magnetic run in fifty ended in another state."}, "notes": ["The hull is built from a list of measured and predicted phases of these elements, in the same method. Most of those were relaxed by a learned potential and then loosely by DFT, which in a few left the potential's cell as it was.", "A label such as K1 counts that element's sites, in the structure's order.", "The formation energy is relative to bcc K, tetragonal In and F₂ molecules.", "Our list of phases has no other structure of this formula, so none was compared.", "The gap of a halide in r²SCAN is typically 25 to 35% too narrow, by our tests."], "structure": {"cell": {"a": 6.662, "b": 8.186, "c": 10.788}, "sites": [["K", "2a", 0, 0, 0], ["K", "2d", 0.5, 0, 0.5], ["In", "8l", 0, 0.2465, 0.308], ["F", "4h", 0, 0.2004, 0.5], ["F", "4i", 0, 0, 0.2601], ["F", "4j", 0.5, 0, 0.1666], ["F", "16o", 0.1888, 0.2696, 0.1438]], "relaxed_in": "r²SCAN", "before_relaxation": {"source": "a measured one from the Crystallography Open Database", "space_group": "P2_1/m", "cell": {"a": 6.609, "b": 8.131, "c": 10.753, "beta": 90.71}, "sites": [["K", "2e", 0.2162, 0.25, 0.2604], ["K", "2e", 0.7637, 0.25, 0.7606], ["In", "4f", 0.2492, 0, 0.9402], ["In", "4f", 0.2504, 0, 0.5591], ["F", "2e", 0.2857, 0.25, 0.5881], ["F", "2e", 0.286, 0.25, 0.9784], ["F", "2e", 0.7522, 0.25, 0.027], ["F", "2e", 0.7569, 0.25, 0.4906], ["F", "4f", 0.0585, 0.0252, 0.3942], ["F", "4f", 0.0635, 0.0253, 0.1054], ["F", "4f", 0.257, 0.5508, 0.7467], ["F", "4f", 0.4371, 0.0263, 0.3945], ["F", "4f", 0.441, 0.024, 0.1057]]}}, "values": {"formation_energy_eV_per_atom": -2.902, "energy_above_hull_meV_per_atom": 0, "cohesive_energy_eV_per_atom": 4.08, "band_gap_eV": 4.81, "gap_is_direct": true, "least_direct_gap_eV": 4.81, "density_g_per_cm3": 4.54, "volume_Å3_per_atom": 14.71, "magnetic_order": "none", "dimensions_of_bonding": 3, "is_polar": false, "nearest_neighbours_Å": {"In–F": 2.08, "K–F": 2.75}, "neighbours": {"K1": "10 F (2 at 2.81 and 8 at 2.98 Å)", "K2": "8 F at 2.75 Å [distorted KF₈ cube]", "In": "7 F at 2.08 to 2.18 Å [InF₇ pentagonal bipyramid]", "F1 and F3": "2 In at 2.09 to 2.11 Å (159 to 165° apart)", "F2": "2 In at 2.08 Å (151° apart) and 1 K at 2.81 Å", "F4": "2 In at 2.14 and 2.18 Å (111° apart) and 2 K at 2.75 and 2.98 Å"}, "shortest_distances_of_other_pairs_Å": {"In–In": 3.56, "K–In": 3.89}, "lowest_mixture_of_other_formulas": [{"formula": "KIn3F10", "space_group": "Pmma", "share_of_atoms": 0.7, "formation_energy_eV_per_atom": -2.869, "structure_is_by_analogy": true}, {"formula": "KInF4", "space_group": "P3_121", "share_of_atoms": 0.3, "formation_energy_eV_per_atom": -2.94, "structure_is_by_analogy": true}], "energy_above_that_mixture_meV_per_atom": -11}, "measured": ["The calculation began from the structure of COD 2106279 (Acta Crystallographica B 33, 3722, 1977).", "Measured on KIn2F7 (P21/m): density 4.58 g/cm³ (single crystal, measured density).", "Measured on KIn2F7 (P21/m): volume 14.44 Å³/atom (diffraction)."], "notes_on_the_results": {"notes": ["DFT reaches this structure both by itself and after a learned potential has taken the relaxation's first steps. No distortion of lower symmetry was looked for, except any that an order of spins or orbitals brings, so the crystal may be unstable against one.", "The crystal's relaxation began in space group P2_1/m with 40 atoms in the primitive cell, and ended within 0.03 Å of the higher symmetry of space group Immm.", "Through its 7 F, In shares edges with 2 In, and corners with 3 In. That count leaves out K.", "No moments survive from a start with parallel spins.", "The band gap is direct, at Γ."]}, "run_times": {"relaxation_and_ground_state": ["The learned potential PET-MAD, first guess at the structure, which DFT may not use (40 atoms): 18 s on 4 vCPUs (AMD EPYC).", "r²SCAN single point, 2 runs (40 atoms, 24 k-points, spin-polarised): 17 to 18 s each on 16 vCPUs (AMD EPYC).", "r²SCAN single point, 2 runs (20 atoms): 15 s (45 k-points, spin-polarised) and 18 s (144 k-points) on 4 vCPUs (AMD EPYC).", "r²SCAN relaxation, 4 runs: from 8 s (20 atoms, 45 k-points, 2 steps) to 25 s (40 atoms, 72 k-points, 2 steps) on 16 vCPUs (AMD EPYC), summing to 72 s.", "r²SCAN single point with band energies (20 atoms, 45 k-points, bands at 54 k-points): 9 s on 16 vCPUs (AMD EPYC).", "r²SCAN single point with band energies (20 atoms, 45 k-points, bands at 4 k-points): 9 s on 4 vCPUs (AMD EPYC).", "Together these used 35 vCPU-minutes."]}}